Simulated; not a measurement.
{"formula": "MnNi2Al3", "space_group": "P4/mmm", "property": "surface energy and work function", "of": {"face": "(1 0 3)", "termination": "MnNi2Al3, with MnNi2Al3 at 2.09 Å beneath it as cut"}, "method": {"name": "r²SCAN on a slab", "program": "dft", "known_error": "In our r²SCAN tests on four faces of Fe and Ni, work functions were 0.25 to 1.0 eV too low, and Fe's mean surface energy matched measurement; other magnets' are untested."}, "notes": ["The slab was started in the crystal's magnetic order, and no other was tried at the face.", "The surface stress is rough: in our test on one face of a metal, it went from 0.8 to 1.9 N/m with the mesh and the thickness.", "The moments are sizes, for each element's outermost atoms, however deep those lie. Each is within a sphere whose radius is about 0.4 of its atom's shortest bond, so a change in that bond at the face changes the value by that alone.", "The cut breaks 22.4 Ni–Al (2.47 to 2.48 Å), 14.0 Al–Al (2.83 to 2.92 Å), 11.2 Mn–Al (2.65 Å), 8.4 Ni–Ni (2.83 to 2.90 Å) and 2.8 Mn–Mn (2.83 Å) bonds per nm², for the two new faces together.", "The slab is bare and stoichiometric. A learned potential (PET-OMat) chose its cut and starting positions, from which r²SCAN relaxed it. A reconstruction may have been missed, and no other thickness was tried.", "The remaining notes are on the crystal's structure and ground state.", "r²SCAN can give a metal moments that are too large, or that the real one lacks, and can choose the wrong order."], "caution": "The crystal's structure or ground state is in some doubt; see the notes after the results.", "structure": {"cell": {"a": 2.83, "c": 9.317}, "sites": [["Mn", "1a", 0, 0, 0], ["Ni", "2g", 0, 0, 0.3445], ["Al", "1d", 0.5, 0.5, 0.5], ["Al", "2h", 0.5, 0.5, 0.1869]], "relaxed_in": "r²SCAN", "starting_structure": "a calculated one from the Alexandria database", "slab": {"atoms": 30, "thickness_A": 10.5, "surface_cell": {"a": 2.83, "b": 12.61, "gamma": 90.0}}}, "values": {"surface_energy_J_per_m2": 1.69, "work_function_eV": 4.73, "tensile_surface_stress_averaged_over_directions_N_per_m": 2.2, "outer_atoms_move_out_from_slab_middle_A": {"Al": 0.09, "Ni": -0.11, "Mn": 0.05}, "moment_within_spheres_of_topmost_atoms_μB": {"Mn": 3.79}, "their_moment_within_spheres_in_the_crystal_μB": {"Mn": 3.11}}, "ground_state": {"method": "r²SCAN", "program": "dft", "energy_above_hull_meV_per_atom": 8, "magnetic_order": "ferromagnetic", "kind_of_order_is_decided_in_this_method": false}, "notes_on_the_results": {"notes": ["The remaining notes are on the crystal's structure and ground state.", "The magnetic order is undecided, since the lowest states are too close to rank with confidence."]}, "run_times": {"this_property": ["The learned potential PET-OMat, first guess at the structure, which DFT may not use (6 atoms): 8 s on 4 vCPUs (AMD EPYC).", "The learned potential PET-OMat, screening and relaxations of candidate slabs, 3 runs (at most 96 atoms): from 23 s (1 face) to 2.5 min (14 faces) on 16 vCPUs (AMD EPYC), summing to 3.9 min.", "r²SCAN relaxation in a fixed cell, 6 runs (spin-polarised, cell with vacuum): from 22 s (12 atoms, 169 k-points, 4 steps) to 4.3 min (48 atoms, 26 k-points, 5 steps) on 16 vCPUs (Intel Xeon), summing to 9.0 min.", "r²SCAN single point, 10 runs (spin-polarised): from 10 s (6 atoms, 2,760 k-points) to 2.0 min (48 atoms, 60 k-points, cell with vacuum) on 16 vCPUs, summing to 7.5 min.", "Together these used 5.4 vCPU-hours.", "These runs were for 6 cuts of its faces together."]}}